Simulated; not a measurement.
{"formula": "Y6ZnSe3S2", "space_group": "C2/m", "property": "orbital make-up of the electronic states", "method": {"name": "r²SCAN, with Löwdin's projections of the states", "program": "our DFT code", "known_error": "In our tests on 61 crystals, our DFT code and VASP agreed within 0.05 eV on a centre and 1 point on a share nine times in ten, but another choice of orbitals often changes a share by 10 to 60% of itself, and typically moves a centre by 0.1 eV, or by 0.3 for an early metal's d and 0.7 for a metal's p."}, "notes": ["Our DFT code projects the states on free atoms' orbitals, made orthogonal by Löwdin's method, and our own script averages over energy, so counts and shares are approximate.", "A shell's centre is the mean energy of the middle 80% of its filled states, over all its element's atoms, and its marks are the means around their 10% and 90% points. Its count includes its share of the bonds, so a formally empty shell has one too.", "In our tests against measurement (in arXiv:1505.05245 and arXiv:2007.11150), r²SCAN put the d states of Zn and Cd 1.6 to 3.2 eV too high.", "Energies are from the Fermi level, and states are counted down to −17 eV. A shell may have gaps between its marks, so its centre is a mean and needn't be a level. Weight in a distant band can pull a mark far out, and the centre too.", "Densities of states are of both spins, and are converged to about 5%, except beside narrow peaks and in dips. Those at the Fermi level are averaged over about 0.1 eV, so beside a steep edge they take in its tail.", "The rest of the states lies in shells that aren't named, such as most elements' outer s, or in no orbital, as between the atoms. Most metals' empty p shells aren't projected on, so their neighbours' counts and shares take in part of that weight.", "The d shell of Y is wide enough to take in part of the neighbours' states, so its weight in the filled states and at the Fermi level can be too high.", "These states are calculated without spin–orbit coupling, which would split Se 4p."], "values": {"filled_shells": {"Y 4d": {"electrons_per_atom": 2.2, "centre_eV": null, "lower_mark_eV": null, "upper_mark_eV": -0.5}, "Zn 3d": {"electrons_per_atom": 9.9, "centre_eV": -7.29, "lower_mark_eV": -7.3, "upper_mark_eV": -7.2}, "Se 4p": {"electrons_per_atom": 4.6, "centre_eV": -4.86, "lower_mark_eV": -6.1, "upper_mark_eV": -4.0}, "S 3p": {"electrons_per_atom": 4.7, "centre_eV": -5.3, "lower_mark_eV": -6.2, "upper_mark_eV": -4.4}}, "states_at_the_fermi_level_per_eV_per_atom": 0.32, "mean_states_per_eV_per_atom_in_ranges_from_the_fermi_level": {"−1.5 to 0 eV": 0.44, "−0.3 to 0 eV": 0.29, "0 to 0.3 eV": 0.38, "0 to 1.5 eV": 0.51}, "shares_at_the_fermi_level_percent": {"Y 4d": 79, "Se 4p": 6, "S 3p": 2, "the rest": 12}, "states_at_the_fermi_level_per_eV_per_atom_of_its_element": {"Y 4d": 0.51, "Zn 3d": 0.019, "Se 4p": 0.08, "S 3p": 0.046}}, "structure": {"cell": {"a": 6.975, "b": 12.052, "c": 7.043, "beta": 109.17}, "sites": [["Y", "4i", 0.2527, 0, 0.7654], ["Y", "8j", 0.2434, 0.1655, 0.2348], ["Zn", "2a", 0, 0, 0], ["Se", "2d", 0, 0.5, 0.5], ["Se", "4h", 0, 0.1688, 0.5], ["S", "4g", 0, 0.334, 0]], "relaxed_in": "r²SCAN", "starting_structure": "a calculated one from the Alexandria database"}, "ground_state": {"method": "r²SCAN", "program": "our DFT code", "energy_above_hull_meV_per_atom": 0, "magnetic_order": "none"}, "notes_on_the_results": {"notes": ["Part of Y 4d lies far down, among the s bands, which pull its lower mark down to −9.5 eV, and can pull its centre too, which comes out at −3.18 eV, so neither is given as a value.", "Within 1.5 eV of the Fermi level the density of states, per eV and atom and averaged over about 0.1 eV, is highest (0.81) at −0.90 eV. It stays above half of that from −1.38 to −0.68 eV. Within 1.5 eV of the Fermi level it is lowest (0.099) at the lower end of that range."]}, "run_times": {"this_property": ["Our DFT code, r²SCAN single point with density of states (12 atoms, 6×6×6 k-mesh, 1,440-point k-mesh for the density of states): 57 s on 16 vCPUs (AMD EPYC)."]}}